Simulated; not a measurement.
{"formula": "Li2PbSnSeS3", "space_group": "Cm", "property": "band gap", "method": {"name": "HSE06, without phonons or spin–orbit coupling, but for the values that name the coupling", "program": "dft", "known_error": "In our tests on 56 compounds of Tl, Pb or Bi, HSE06 without spin–orbit coupling missed the measured gap by 0.5 eV on average, and was usually too wide."}, "notes": ["HSE06's band edges were sought on its k-mesh, at points where the ground state's bands lie at or near their edges, and where its own levels pointed to a narrower gap. So a place that symmetry doesn't fix is usually taken from those bands, and is only rough.", "The change that spin–orbit coupling makes to the gap is from HSE06 made self-consistent with it.", "In our tests on 16 gaps under 4 eV, HSE06 with the coupling was 0.2 eV narrower than measured on average, and it can be 1 eV narrower in an ionic crystal.", "Coordinates of k are in the reciprocal axes of the conventional cell."], "values": {"band_gap_eV": 2.73, "gap_type": "indirect", "valence_top_at": "zone-boundary point k = (0.5, 0.5, −0.5)", "conduction_bottom_at": "near k = (0.61, 0, −0.03)", "least_direct_gap_eV": 2.91, "least_direct_gap_at": "near k = (0.83, 0.29, −0.27)", "band_gap_with_spin_orbit_eV": 2.05, "least_direct_gap_with_spin_orbit_eV": 2.16}, "structure": {"cell": {"a": 8.304, "b": 9.458, "c": 6.296, "beta": 130.67}, "sites": [["Li", "4b", 0, 0.2403, 0], ["Pb", "2a", 0.4998, 0, 0.4557], ["Sn", "2a", 0.0219, 0, 0.5176], ["Se", "2a", 0.6308, 0, 0.0935], ["S", "2a", 0.0732, 0, 0.9411], ["S", "4b", 0.1764, 0.2103, 0.5046]], "relaxed_in": "r²SCAN", "starting_structure": "a calculated one from the Open Quantum Materials Database"}, "ground_state": {"method": "r²SCAN", "program": "dft", "energy_above_hull_meV_per_atom": 34, "band_gap_eV": 2.32, "band_gap_with_spin_orbit_eV": 1.72, "magnetic_order": "none"}, "run_times": {"this_property": ["HSE06 single point with band energies, 2 runs (8 atoms): 11 s (3×3×3 k-mesh, bands at 5 k-points) and 29 s (60 k-points, bands at 11 k-points) on 16 vCPUs.", "HSE06+SOC single point with band energies (8 atoms, 3×3×3 k-mesh, bands at 5 k-points): 2.4 min on 16 vCPUs (Intel Xeon).", "Together these used 48 vCPU-minutes."]}}